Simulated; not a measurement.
{"material": "amorphous SiO₂/largely crystalline HfO₂ with an oxide layer of 75% Dy and 25% B", "family": "dipole layers between amorphous silica and largely crystalline hafnia", "design": {"dopant": "Dy", "codopant": "B", "share": 25}, "added_cations_1e14_per_cm2": {"B": 1.81, "Dy": 5.44}, "method": "Learned potentials made this structure. NEP89 quenched the two films, and PET-MAD relaxed them, and then, with every mass set to 25 u, melted the middle of the stack at 5000 K, held it at 3200 K for 4.5 ps, cooled it to 1400 K in 9 ps and then to 100 K, and relaxed it. r²SCAN in our DFT code at 500 eV (PAW, Γ point, dipole correction) then relaxed it for up to 12 steps, towards 0.12 eV/Å. Atoms tagged 0 stayed where the potentials put them, and those tagged 2 moved as one body. The undoped stacks' and crystalline oxides' values were calculated beforehand in our DFT code, with the same PAW files. A threshold shift is the vacuum step of a blank, which is the same stack with a layer of HfO₂, less this stack's. The learned potential is poor for open 4f shells, so it melted Y in place of Dy, and only the DFT relaxation tells the two apart. There Dy is trivalent, with its 4f electrons held in the core, so their levels are left out of the gap.", "check_against_measurements": "This method missed its check: for six elements, differences between mean shifts were 0.32 V off, where 0.25 was allowed and predicting no change gives 0.44. That supports a large change's direction, and not its size. The other quantities are unchecked. No measured shift was compared for B. Measured with Dy alone, in other stacks: about −0.25 V from a 1 nm cap, of which an unknown share reached the interface (Van Elshocht et al., Journal of Vacuum Science and Technology B 27, 209, 2009).", "limits": "There is no silicon channel, gate metal or fixed charge, and the layer was put at the interface by hand. The potentials have no explicit long-range electrostatics. PET-MAD's energies favour large dipoles more than r²SCAN's do, so it probably exaggerates differences between layers. The slab's free faces can set its gap. The melt's height is fixed by an assumed volume for each oxide, which the added thickness mostly repeats.", "note": "This is one small glass. Its step scatters from glass to glass by 0.6 to 1.2 V, depending on the layer, so only the mean of many is a prediction. A state's shares are as our DFT code divides it among the atoms, and another division would give other shares.", "caution": "Some of these results are doubtful; see the notes after them.", "zero_of_the_shifts": "The blank only adds HfO₂ to HfO₂, which should shift nothing, yet its vacuum step lies 0.26 ± 0.05 V from that of the stack with no layer, for an unknown cause. So the zero of these shifts is unsure by about that much, and those from the blank were mostly more negative than the measured ones. This layer's mean shift is negative from the blank and positive from the stack with no layer, so the calculation doesn't show which way it moves a threshold.", "threshold_shift_of_all_cells_V": {"mean": -0.259, "standard_error": 0.069, "cells": 128, "mean_from_the_stack_with_no_layer": 0.006}, "r2SCAN": {"vacuum_step_hafnia_less_silica_eV": -0.792, "slab_gap_eV": 4.589, "highest_filled_state_shares": {"O": 0.95, "Si": 0.0, "Hf": 0.04, "Dy": 0.0, "B": 0.0}, "lowest_empty_state_shares": {"O": 0.41, "Si": 0.0, "Hf": 0.59, "Dy": 0.01, "B": 0.0}, "threshold_shift_V": -0.885, "largest_force_left_eV_per_angstrom": 0.337, "dopants": {"B": {"effective_coordination_number": 2.49, "oxygen_bond_angstrom": 1.311, "share_of_its_oxygens_on_Si": 0.2, "share_of_its_oxygens_on_Hf": 0.4}, "Dy": {"effective_coordination_number": 5.56, "oxygen_bond_angstrom": 2.264, "share_of_its_oxygens_on_Si": 0.39, "share_of_its_oxygens_on_Hf": 0.61}}, "Si_O_Si_bridges": 43, "oxygens_on_one_Si": 10, "O_O_bonds": 0}, "structure_from_the_learned_potentials": {"cell_angstrom": [10.5, 10.5, 29.0], "elements": "O O O O Si O O Si Si Si O O Si O O O O Si Si O O O O O Si Si O Si O O O O O Si Si Si O Si Si Si Si O O O O O O Si O O O O O O O O O O Si Si Si O O Si O O Si O O O Si O O O Hf O O Hf O O O Hf O O Hf O Hf Hf O O O O Hf Hf Hf O O O Hf Hf O O O O O O O Hf Hf Hf Hf O O Hf Hf O O O O Hf O O Hf Hf O Hf O Hf O O O Hf O O O O O O Hf O O O O O O Dy B Dy O O O Dy Dy O O O O O Dy B O O Dy O", "tags": "01001011111001110110111010011010100000000111001001101010000100000110111021211212122221222112111221122222221111111222111112112112121212122222121111111111111111111111", "positions_angstrom": [[6.782, 2.084, 7.437], [9.804, 8.351, 10.433], [2.41, 1.189, 8.235], [6.141, 0.869, 5.198], [1.55, 6.388, 12.001], [6.708, 7.78, 6.466], [5.602, 7.427, 12.216], [10.37, 1.95, 11.014], [10.234, 5.014, 9.776], [6.725, 8.587, 11.835], [2.87, 3.3, 12.448], [4.824, 8.987, 5.319], [7.979, 6.825, 6.884], [5.135, 2.14, 11.933], [4.794, 6.105, 9.858], [0.949, 5.698, 10.67], [10.348, 5.186, 8.12], [2.386, 0.474, 9.687], [8.635, 7.459, 9.814], [9.706, 1.882, 7.84], [1.32, 1.261, 10.633], [8.001, 8.857, 12.786], [8.896, 5.854, 10.175], [5.014, 4.557, 7.635], [5.229, 0.768, 11.04], [10.426, 5.354, 6.504], [1.465, 5.712, 6.052], [2.18, 3.905, 13.783], [2.052, 9.418, 9.33], [2.702, 5.34, 8.33], [10.213, 3.46, 10.378], [10.083, 3.88, 5.948], [1.142, 2.992, 14.515], [9.359, 0.531, 8.674], [7.016, 2.098, 5.825], [4.957, 0.007, 5.926], [5.346, 5.989, 5.376], [6.513, 0.741, 8.295], [1.21, 9.049, 7.958], [5.143, 7.518, 5.986], [9.977, 2.309, 6.294], [7.212, 8.024, 10.385], [10.003, 1.56, 12.535], [9.501, 7.447, 15.612], [9.336, 6.486, 6.009], [7.905, 10.429, 8.313], [3.749, 0.436, 10.518], [2.366, 6.455, 7.203], [0.948, 1.643, 5.959], [5.88, 9.997, 11.77], [6.121, 1.182, 9.771], [7.331, 5.355, 7.073], [3.115, 6.73, 11.771], [8.602, 1.874, 5.485], [3.959, 3.648, 10.004], [1.222, 7.476, 7.748], [6.362, 3.542, 5.424], [3.753, 7.246, 6.849], [2.174, 0.802, 6.639], [4.665, 6.33, 11.481], [5.979, 4.816, 6.354], [10.334, 9.829, 8.233], [5.356, 10.391, 7.524], [4.13, 4.898, 8.951], [1.809, 9.721, 6.61], [0.788, 7.623, 12.718], [4.257, 3.471, 11.609], [3.577, 0.885, 5.818], [9.353, 0.897, 10.244], [4.963, 4.845, 12.127], [2.239, 10.166, 14.97], [8.545, 7.534, 8.204], [7.652, 5.585, 21.976], [9.405, 4.269, 20.012], [2.4, 6.704, 22.272], [3.427, 4.073, 14.91], [7.859, 4.585, 18.039], [9.402, 1.453, 22.274], [7.578, 9.69, 18.1], [7.65, 8.112, 21.784], [9.398, 6.973, 20.166], [4.15, 4.121, 23.372], [4.142, 2.864, 21.789], [5.9, 8.077, 23.735], [2.4, 1.456, 22.274], [4.066, 9.757, 18.072], [5.902, 6.703, 22.267], [4.149, 9.37, 23.37], [2.403, 5.27, 23.802], [2.186, 0.724, 16.252], [2.359, 1.714, 20.08], [0.647, 8.111, 21.786], [7.622, 8.369, 19.717], [2.268, 0.453, 18.402], [4.162, 3.053, 19.693], [5.903, 5.269, 23.796], [0.648, 2.862, 21.791], [5.859, 1.742, 20.131], [5.924, 0.486, 18.418], [5.901, 1.454, 22.272], [9.401, 2.826, 23.744], [2.398, 8.078, 23.742], [5.9, 0.018, 23.799], [2.401, 0.02, 23.8], [4.15, 0.339, 21.98], [7.65, 2.861, 21.788], [5.758, 4.217, 19.474], [9.474, 5.7, 18.561], [7.642, 3.178, 19.605], [0.623, 3.114, 19.643], [4.128, 8.352, 19.654], [2.541, 4.257, 19.682], [5.702, 0.339, 16.373], [0.65, 9.366, 23.371], [7.651, 9.366, 23.369], [9.401, 0.016, 23.8], [6.36, 7.795, 15.979], [4.04, 7.102, 18.027], [5.97, 6.981, 19.99], [9.39, 0.462, 18.343], [0.647, 7.053, 18.155], [7.651, 0.336, 21.982], [2.317, 5.811, 18.355], [8.14, 8.582, 16.362], [9.4, 8.075, 23.738], [0.638, 8.414, 19.674], [0.606, 4.553, 18.133], [7.652, 4.12, 23.369], [6.081, 3.274, 15.855], [9.4, 5.269, 23.798], [0.552, 1.783, 18.135], [0.651, 4.118, 23.375], [2.406, 6.958, 20.103], [5.9, 2.829, 23.74], [5.859, 9.516, 19.879], [0.651, 0.335, 21.981], [0.653, 5.584, 21.982], [2.399, 2.828, 23.746], [9.403, 6.702, 22.269], [4.142, 8.114, 21.786], [9.398, 1.752, 20.1], [4.15, 5.587, 21.981], [7.625, 1.74, 18.204], [2.394, 9.498, 19.908], [1.545, 5.367, 13.355], [10.001, 9.447, 12.196], [7.306, 3.038, 15.665], [4.6, 8.945, 16.054], [0.896, 10.21, 14.068], [2.247, 5.763, 16.141], [0.635, 9.776, 18.139], [4.289, 1.859, 15.784], [10.185, 1.492, 14.814], [9.174, 10.455, 16.262], [8.498, 2.83, 15.339], [3.739, 0.049, 14.454], [3.898, 4.565, 17.235], [2.424, 8.622, 15.503], [5.993, 5.838, 17.974], [3.219, 4.814, 16.08], [9.364, 9.517, 19.864], [4.126, 1.824, 18.063], [0.938, 7.133, 14.969], [8.017, 7.221, 18.01]]}, "structure_after_r2SCAN": {"cell_angstrom": [10.5, 10.5, 29.0], "elements": "O O O O Si O O Si Si Si O O Si O O O O Si Si O O O O O Si Si O Si O O O O O Si Si Si O Si Si Si Si O O O O O O Si O O O O O O O O O O Si Si Si O O Si O O Si O O O Si O O O Hf O O Hf O O O Hf O O Hf O Hf Hf O O O O Hf Hf Hf O O O Hf Hf O O O O O O O Hf Hf Hf Hf O O Hf Hf O O O O Hf O O Hf Hf O Hf O Hf O O O Hf O O O O O O Hf O O O O O O Dy B Dy O O O Dy Dy O O O O O Dy B O O Dy O", "tags": "01001011111001110110111010011010100000000111001001101010000100000110111021211212122221222112111221122222221111111222111112112112121212122222121111111111111111111111", "positions_angstrom": [[6.782, 2.084, 7.437], [9.776, 8.396, 10.394], [2.41, 1.189, 8.235], [6.141, 0.869, 5.198], [1.526, 6.545, 11.8], [6.708, 7.78, 6.466], [5.499, 7.424, 12.225], [10.34, 1.994, 10.959], [10.201, 5.036, 9.746], [6.638, 8.563, 11.908], [2.684, 3.201, 12.181], [4.824, 8.987, 5.319], [7.979, 6.825, 6.884], [5.06, 2.146, 11.974], [4.821, 6.099, 9.827], [0.934, 5.782, 10.519], [10.348, 5.186, 8.12], [2.361, 0.47, 9.684], [8.622, 7.469, 9.821], [9.706, 1.882, 7.84], [1.268, 1.282, 10.552], [7.797, 8.796, 13.034], [8.861, 5.868, 10.169], [5.014, 4.557, 7.635], [5.197, 0.769, 11.039], [10.426, 5.354, 6.504], [1.465, 5.712, 6.052], [2.134, 3.967, 13.504], [2.064, 9.411, 9.319], [2.702, 5.34, 8.33], [10.194, 3.494, 10.315], [10.083, 3.88, 5.948], [0.965, 3.378, 14.321], [9.359, 0.531, 8.674], [7.016, 2.098, 5.825], [4.957, 0.007, 5.926], [5.346, 5.989, 5.376], [6.513, 0.741, 8.295], [1.21, 9.049, 7.958], [5.143, 7.518, 5.986], [9.977, 2.309, 6.294], [7.234, 8.028, 10.497], [9.935, 1.68, 12.455], [9.34, 7.218, 14.969], [9.336, 6.486, 6.009], [7.905, 10.429, 8.313], [3.716, 0.451, 10.532], [2.366, 6.455, 7.203], [0.948, 1.643, 5.959], [5.906, 10.017, 11.749], [6.089, 1.188, 9.77], [7.331, 5.355, 7.073], [3.057, 6.987, 11.508], [8.602, 1.874, 5.485], [3.998, 3.596, 9.921], [1.222, 7.476, 7.748], [6.362, 3.542, 5.424], [3.753, 7.246, 6.849], [2.174, 0.802, 6.639], [4.554, 6.384, 11.414], [5.979, 4.816, 6.354], [10.334, 9.829, 8.233], [5.356, 10.391, 7.524], [4.13, 4.898, 8.951], [1.809, 9.721, 6.61], [0.676, 7.67, 12.567], [4.15, 3.454, 11.532], [3.577, 0.885, 5.818], [9.318, 0.903, 10.232], [4.692, 4.888, 12.093], [2.316, 10.076, 14.202], [8.545, 7.534, 8.204], [7.681, 5.544, 21.075], [9.429, 4.204, 19.092], [2.429, 6.663, 21.372], [3.521, 3.796, 14.485], [7.875, 4.502, 17.148], [9.431, 1.411, 21.373], [7.606, 9.589, 17.201], [7.679, 8.07, 20.883], [9.487, 6.904, 19.252], [4.179, 4.079, 22.472], [4.171, 2.822, 20.889], [5.929, 8.035, 22.835], [2.429, 1.414, 21.373], [4.077, 9.73, 17.227], [5.931, 6.661, 21.367], [4.178, 9.328, 22.47], [2.432, 5.229, 22.902], [2.314, 0.763, 15.371], [2.372, 1.667, 19.113], [0.676, 8.069, 20.886], [7.652, 8.297, 18.83], [2.332, 0.403, 17.521], [4.243, 3.038, 18.716], [5.932, 5.227, 22.896], [0.677, 2.82, 20.891], [5.856, 1.685, 19.225], [5.962, 0.4, 17.531], [5.93, 1.412, 21.372], [9.43, 2.784, 22.844], [2.427, 8.036, 22.841], [5.929, -0.024, 22.898], [2.43, -0.022, 22.9], [4.179, 0.297, 21.08], [7.679, 2.82, 20.888], [5.857, 4.18, 18.697], [9.472, 5.643, 17.64], [7.663, 3.119, 18.722], [0.63, 3.038, 18.721], [4.164, 8.343, 18.809], [2.54, 4.178, 18.928], [5.821, 0.004, 15.478], [0.679, 9.325, 22.471], [7.68, 9.324, 22.469], [9.43, -0.026, 22.9], [6.235, 7.424, 15.346], [4.059, 7.103, 17.214], [5.983, 6.948, 19.138], [9.37, 0.34, 17.486], [0.742, 7.024, 17.184], [7.68, 0.295, 21.082], [2.385, 5.735, 17.648], [7.978, 8.494, 15.361], [9.429, 8.033, 22.838], [0.673, 8.365, 18.781], [0.673, 4.537, 17.282], [7.681, 4.078, 22.468], [6.206, 3.063, 15.011], [9.429, 5.227, 22.898], [0.483, 1.756, 17.106], [0.68, 4.076, 22.475], [2.402, 6.95, 19.256], [5.928, 2.787, 22.84], [5.9, 9.477, 19.0], [0.68, 0.293, 21.08], [0.682, 5.542, 21.082], [2.428, 2.786, 22.845], [9.432, 6.661, 21.369], [4.171, 8.072, 20.886], [9.459, 1.673, 19.195], [4.179, 5.546, 21.081], [7.644, 1.645, 17.337], [2.417, 9.465, 19.042], [1.713, 5.486, 13.068], [9.845, 9.496, 12.175], [7.467, 2.944, 15.023], [4.538, 8.653, 15.338], [1.018, 10.334, 13.335], [2.578, 5.682, 15.519], [0.688, 9.754, 17.275], [4.531, 1.588, 14.786], [10.466, 1.535, 14.606], [9.225, 10.265, 15.394], [8.698, 2.823, 14.883], [3.818, -0.248, 13.632], [4.081, 4.459, 16.771], [2.316, 8.601, 14.902], [6.07, 5.858, 17.138], [3.444, 4.639, 15.581], [9.393, 9.442, 18.992], [4.26, 1.755, 17.091], [0.909, 6.968, 14.776], [7.996, 7.129, 17.203]]}, "notes_on_the_results": {"known_limit": "Where our DFT code holds a lanthanide's 4f shell in the core, it uses pslibrary's PAW files with an added f projector. That projector was set by agreement with VASP, so a repeat in VASP isn't wholly independent. "}, "run_times": ["melt and quench of 2 cells with the learned potential PET-MAD, 64 runs (164 atoms): 3,274 to 5,510 s each on 4 vCPUs (AMD EPYC).", "r²SCAN relaxation in our DFT code, 128 runs (164 atoms): 138 to 979 s each on 16 vCPUs (AMD EPYC, Intel Xeon).", "HSE06 single point in our DFT code, 4 runs (164 atoms): 504 to 807 s each on 16 vCPUs (AMD EPYC)."]}